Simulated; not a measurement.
{"series": "The Nb–Si system: Hall coefficients", "what_changes": "the structure, and the share of Si where the formulas differ", "about": "These values are gathered from the members' own records, and the series may have further members that aren't given here. A pair of members is compared in the methods that have both. The methods disagree on it if two put it in opposite orders, each by more than any stated margin, and it's otherwise too close to tell if one is within that margin. Signs are counted likewise. A percentage is null where the mean size is within the margin. Agreement between methods doesn't show that they're right.", "quantities": [{"quantity": "the mean weak-field Hall coefficient at 295 K, for equal mean free paths, in 1e-10 m³/C", "methods_and_checks": ["Plane-wave PAW DFT, on perfect crystals at zero pressure, some of which may really be disordered, or stable only at another pressure or temperature. The main method is r²SCAN. Every method takes the main one's 0 K lattice. The transport is semiclassical, and the scattering isn't calculated: all states are assumed to have equal paths. The mean is a third of the Hall tensor's trace, and is negative for electrons. Our Hall coefficients missed their lab check, which was fixed beforehand for equal paths. In 15 nonmagnetic compounds at room temperature, two of them silicides and none an aluminide, the main method's differed from the measured ones by a median 59%, with one sign wrong, and 5 of 14 elements' signs were wrong too. For equal times the compounds' differed by 57%, with no sign wrong. With the phonons' own scattering they differed by 39%, with no sign wrong, in the 14 that gave a value. Most of the measurements are of films or were read off figures, and three doubtful ones were left out. Other studies of three of our worst misses, which we looked for only afterwards, differ from those used by up to tenfold and lie nearer to ours, so these figures may overstate our errors up to twofold."], "members": [{"member": "Nb3Si (I-4)", "note": "In HSE06 the program warned of a possible lower state, with a gap or unpaired spins, though true metals can get that warning too. None was searched for. For a field along at least one axis, the Hall coefficient's sign depends on the scattering. In r²SCAN its bands' parts of the mean Hall coefficient for equal paths nearly cancel, so unequal scattering could change even its sign. In PBEsol and HSE06 the Hall tensor's terms change sharply with energy, which our row of energies may not resolve, so at 295 K it may be 10% off or more.", "r²SCAN": -0.899, "PBEsol": -2.41, "LAK": -0.677, "HSE06": -3.03, "r²SCAN with spin–orbit coupling": -0.632}, {"member": "Nb3Si (Pm-3n)", "note": "In HSE06 the program warned of a possible lower state, with a gap or unpaired spins, though true metals can get that warning too. None was searched for. Its lattice has imaginary harmonic phonons at 295 K in r²SCAN, of up to 4.9i meV. Whether the real crystal keeps this structure wasn't calculated. In r²SCAN the program warned that its phonons hadn't converged with their meshes.", "r²SCAN": 1.59, "PBEsol": 1.7, "LAK": 1.61, "HSE06": 1.65, "r²SCAN with spin–orbit coupling": 1.8}, {"member": "Nb5Si3 (I4/mcm)", "note": "In HSE06 the program warned of a possible lower state, with a gap or unpaired spins, though true metals can get that warning too. None was searched for.", "r²SCAN": -5.02, "PBEsol": -4.69, "LAK": -5.17, "HSE06": -5.2, "r²SCAN with spin–orbit coupling": -4.99}, {"member": "Nb3Si2 (P4/mbm)", "note": "In HSE06 the program warned of a possible lower state, with a gap or unpaired spins, though true metals can get that warning too. None was searched for.", "r²SCAN": -2.32, "PBEsol": -2.12, "LAK": -2.36, "HSE06": -2.2, "r²SCAN with spin–orbit coupling": -2.95}, {"member": "NbSi2 (P6_222)", "note": "The mean Hall coefficient's sign depends on the scattering: r²SCAN's for equal paths is the opposite of that for equal times and the phonons' own scattering in r²SCAN, and so may be wrong.", "r²SCAN": 2.37, "PBEsol": 2.03, "LAK": 2.38, "HSE06": 2.35, "r²SCAN with spin–orbit coupling": 2.32}], "agreement": {"margin": 0.05, "all methods": {"on_each_member's_sign": {"agree": 5, "disagree": 0}, "on_each_pair's_order": {"agree": 9, "disagree": 1}}, "PBEsol against r²SCAN": {"on_each_member's_sign": {"agree": 5, "disagree": 0}, "on_each_pair's_order": {"agree": 9, "disagree": 1}, "mean_difference": -0.242, "mean_absolute_difference_as_percent_of_the_mean_size": 20.4, "mean_absolute_difference_in_changes_between_members_as_percent_of_their_mean_size": 22.6}, "LAK against r²SCAN": {"on_each_member's_sign": {"agree": 5, "disagree": 0}, "on_each_pair's_order": {"agree": 10, "disagree": 0}, "mean_difference": 0.0124, "mean_absolute_difference_as_percent_of_the_mean_size": 3.6, "mean_absolute_difference_in_changes_between_members_as_percent_of_their_mean_size": 4.3}, "HSE06 against r²SCAN": {"on_each_member's_sign": {"agree": 5, "disagree": 0}, "on_each_pair's_order": {"agree": 9, "disagree": 1}, "mean_difference": -0.43, "mean_absolute_difference_as_percent_of_the_mean_size": 20.6, "mean_absolute_difference_in_changes_between_members_as_percent_of_their_mean_size": 25.4}, "r²SCAN with spin–orbit coupling against r²SCAN": {"on_each_member's_sign": {"agree": 5, "disagree": 0}, "on_each_pair's_order": {"agree": 10, "disagree": 0}, "mean_difference": -0.0346, "mean_absolute_difference_as_percent_of_the_mean_size": 9.7, "mean_absolute_difference_in_changes_between_members_as_percent_of_their_mean_size": 11.0}}}, {"quantity": "the mean weak-field Hall coefficient at 295 K, for equal relaxation times, in 1e-10 m³/C", "methods_and_checks": ["Plane-wave PAW DFT, on perfect crystals at zero pressure, some of which may really be disordered, or stable only at another pressure or temperature. The main method is r²SCAN. Every method takes the main one's 0 K lattice. The transport is semiclassical, and the scattering isn't calculated: all states are assumed to have equal times. The mean is a third of the Hall tensor's trace, and is negative for electrons. Our Hall coefficients missed their lab check, which was fixed beforehand for equal paths. In 15 nonmagnetic compounds at room temperature, two of them silicides and none an aluminide, the main method's differed from the measured ones by a median 59%, with one sign wrong, and 5 of 14 elements' signs were wrong too. For equal times the compounds' differed by 57%, with no sign wrong. With the phonons' own scattering they differed by 39%, with no sign wrong, in the 14 that gave a value. Most of the measurements are of films or were read off figures, and three doubtful ones were left out. Other studies of three of our worst misses, which we looked for only afterwards, differ from those used by up to tenfold and lie nearer to ours, so these figures may overstate our errors up to twofold."], "members": [{"member": "Nb3Si (I-4)", "note": "In HSE06 the program warned of a possible lower state, with a gap or unpaired spins, though true metals can get that warning too. None was searched for. For a field along at least one axis, the Hall coefficient's sign depends on the scattering. In r²SCAN its bands' parts of the mean Hall coefficient for equal paths nearly cancel, so unequal scattering could change even its sign. In PBEsol and HSE06 the Hall tensor's terms change sharply with energy, which our row of energies may not resolve, so at 295 K it may be 10% off or more.", "r²SCAN": -0.107, "PBEsol": -0.484, "LAK": -0.866, "HSE06": -6.64, "r²SCAN with spin–orbit coupling": 0.517}, {"member": "Nb3Si (Pm-3n)", "note": "In HSE06 the program warned of a possible lower state, with a gap or unpaired spins, though true metals can get that warning too. None was searched for. Its lattice has imaginary harmonic phonons at 295 K in r²SCAN, of up to 4.9i meV. Whether the real crystal keeps this structure wasn't calculated. In r²SCAN the program warned that its phonons hadn't converged with their meshes.", "r²SCAN": 1.02, "PBEsol": 1.16, "LAK": 0.867, "HSE06": 0.906, "r²SCAN with spin–orbit coupling": 1.61}, {"member": "Nb5Si3 (I4/mcm)", "note": "In HSE06 the program warned of a possible lower state, with a gap or unpaired spins, though true metals can get that warning too. None was searched for.", "r²SCAN": -6.26, "PBEsol": -6.08, "LAK": -6.14, "HSE06": -6.26, "r²SCAN with spin–orbit coupling": -6.32}, {"member": "Nb3Si2 (P4/mbm)", "note": "In HSE06 the program warned of a possible lower state, with a gap or unpaired spins, though true metals can get that warning too. None was searched for.", "r²SCAN": -4.69, "PBEsol": -4.49, "LAK": -4.78, "HSE06": -4.74, "r²SCAN with spin–orbit coupling": -5.47}, {"member": "NbSi2 (P6_222)", "note": "The mean Hall coefficient's sign depends on the scattering: r²SCAN's for equal paths is the opposite of that for equal times and the phonons' own scattering in r²SCAN, and so may be wrong.", "r²SCAN": -0.372, "PBEsol": -0.438, "LAK": -0.382, "HSE06": -0.404, "r²SCAN with spin–orbit coupling": -0.404}], "agreement": {"margin": 0.05, "all methods": {"on_each_member's_sign": {"agree": 4, "disagree": 1}, "on_each_pair's_order": {"agree": 7, "disagree": 3}}, "PBEsol against r²SCAN": {"on_each_member's_sign": {"agree": 5, "disagree": 0}, "on_each_pair's_order": {"agree": 9, "disagree": 0, "too_close_to_tell": 1}, "mean_difference": 0.0154, "mean_absolute_difference_as_percent_of_the_mean_size": 7.7, "mean_absolute_difference_in_changes_between_members_as_percent_of_their_mean_size": 7.3}, "LAK against r²SCAN": {"on_each_member's_sign": {"agree": 5, "disagree": 0}, "on_each_pair's_order": {"agree": 9, "disagree": 1}, "mean_difference": -0.178, "mean_absolute_difference_as_percent_of_the_mean_size": 9.1, "mean_absolute_difference_in_changes_between_members_as_percent_of_their_mean_size": 9.9}, "HSE06 against r²SCAN": {"on_each_member's_sign": {"agree": 5, "disagree": 0}, "on_each_pair's_order": {"agree": 7, "disagree": 3}, "mean_difference": -1.35, "mean_absolute_difference_as_percent_of_the_mean_size": 54.1, "mean_absolute_difference_in_changes_between_members_as_percent_of_their_mean_size": 68.7}, "r²SCAN with spin–orbit coupling against r²SCAN": {"on_each_member's_sign": {"agree": 4, "disagree": 1}, "on_each_pair's_order": {"agree": 10, "disagree": 0}, "mean_difference": 0.0684, "mean_absolute_difference_as_percent_of_the_mean_size": 16.8, "mean_absolute_difference_in_changes_between_members_as_percent_of_their_mean_size": 18.1}}}, {"quantity": "the transverse magnetoresistance at 295 K, in 10 T and for a path of 10 nm, in %", "methods_and_checks": ["Plane-wave PAW DFT, on perfect crystals at zero pressure, some of which may really be disordered, or stable only at another pressure or temperature. The main method is r²SCAN. Every method takes the main one's 0 K lattice. The transport is semiclassical, and the scattering isn't calculated: all states are assumed to have equal paths. It's a mean over three axes at right angles, and has no lab check."], "members": [{"member": "Nb3Si (I-4)", "note": "In HSE06 the program warned of a possible lower state, with a gap or unpaired spins, though true metals can get that warning too. None was searched for.", "r²SCAN": 4.1, "PBEsol": 4.0, "LAK": 4.1, "HSE06": 4.5, "r²SCAN with spin–orbit coupling": 4.1}, {"member": "Nb3Si (Pm-3n)", "note": "In HSE06 the program warned of a possible lower state, with a gap or unpaired spins, though true metals can get that warning too. None was searched for. Its lattice has imaginary harmonic phonons at 295 K in r²SCAN, of up to 4.9i meV. Whether the real crystal keeps this structure wasn't calculated. In r²SCAN the program warned that its phonons hadn't converged with their meshes.", "r²SCAN": 2.6, "PBEsol": 2.4, "LAK": 2.9, "HSE06": 2.7, "r²SCAN with spin–orbit coupling": 2.1}, {"member": "Nb5Si3 (I4/mcm)", "note": "In HSE06 the program warned of a possible lower state, with a gap or unpaired spins, though true metals can get that warning too. None was searched for.", "r²SCAN": 3.6, "PBEsol": 3.8, "LAK": 3.6, "HSE06": 3.4, "r²SCAN with spin–orbit coupling": 3.3}, {"member": "Nb3Si2 (P4/mbm)", "note": "In HSE06 the program warned of a possible lower state, with a gap or unpaired spins, though true metals can get that warning too. None was searched for.", "r²SCAN": 2.1, "PBEsol": 2.2, "LAK": 1.9, "HSE06": 1.8, "r²SCAN with spin–orbit coupling": 2.5}, {"member": "NbSi2 (P6_222)", "r²SCAN": 0.59, "PBEsol": 0.63, "LAK": 0.59, "HSE06": 0.57, "r²SCAN with spin–orbit coupling": 0.61}], "agreement": {"margin": 0.01, "all methods": {"on_each_member's_sign": {"agree": 5, "disagree": 0}, "on_each_pair's_order": {"agree": 9, "disagree": 1}}, "PBEsol against r²SCAN": {"on_each_member's_sign": {"agree": 5, "disagree": 0}, "on_each_pair's_order": {"agree": 10, "disagree": 0}, "mean_difference": 0.008, "mean_absolute_difference_as_percent_of_the_mean_size": 4.9, "mean_absolute_difference_in_changes_between_members_as_percent_of_their_mean_size": 11.7}, "LAK against r²SCAN": {"on_each_member's_sign": {"agree": 5, "disagree": 0}, "on_each_pair's_order": {"agree": 10, "disagree": 0}, "mean_difference": 0.02, "mean_absolute_difference_as_percent_of_the_mean_size": 3.8, "mean_absolute_difference_in_changes_between_members_as_percent_of_their_mean_size": 11.7}, "HSE06 against r²SCAN": {"on_each_member's_sign": {"agree": 5, "disagree": 0}, "on_each_pair's_order": {"agree": 10, "disagree": 0}, "mean_difference": -0.004, "mean_absolute_difference_as_percent_of_the_mean_size": 7.9, "mean_absolute_difference_in_changes_between_members_as_percent_of_their_mean_size": 20.0}, "r²SCAN with spin–orbit coupling against r²SCAN": {"on_each_member's_sign": {"agree": 5, "disagree": 0}, "on_each_pair's_order": {"agree": 9, "disagree": 1}, "mean_difference": -0.076, "mean_absolute_difference_as_percent_of_the_mean_size": 9.4, "mean_absolute_difference_in_changes_between_members_as_percent_of_their_mean_size": 24.9}}}]}